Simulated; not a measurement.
{"material": "GaSe-type GaInS₂ (S–Ga–In–S from the bottom) on SnSe₂, antiparallel", "series": ["One layer on SnSe₂, antiparallel, on a common lattice: the upper layer changes", "GaSe-type GaInS₂ (S–Ga–In–S from the bottom) on one layer, antiparallel, on a common lattice: the lower layer changes"], "method": "Plane-wave PAW DFT in VASP, with static nuclei and a dipole correction, for a free-standing stack. It's relaxed in r²SCAN+rVV10 at 480 eV and 12×12 k-points, and again in each of rev-vdW-DF2, optB86b-vdW and LDA, on that method's own lattice. The layers are strained to one lattice, at which their tensions cancel, so there is no moiré. HSE06-D3(BJ) gives single points on the r²SCAN+rVV10 structures, at 350 eV and 9×9 k-points. Levels are generalised Kohn–Sham ones, on the mesh and the lines of symmetry, or for HSE06 on its mesh and at the main method's edges and valleys. Spin–orbit coupling is left out unless it's named, and starts with spin were tried in r²SCAN+rVV10. Each layer's type of structure is assumed, and it may never have been made in that form. The whole upper layer is shifted along the cell's long diagonal, and at each shift only its mean place in the plane is held. Each stacking keeps its symmetry, which in the hollows is threefold. Barriers and stresses are read from a Fourier series through those energies and slopes. Real bilayers switch by moving their walls, so the barrier gives no coercive field. The FFT grids are set by hand, so that compared runs share them, and VASP warns wherever one is under its accurate size.", "definitions": "In the eclipsed stacking the facing anions lie over each other, and the hollow ones are a third and two thirds of the cell's long diagonal from it. A stacking's letters are its planes' sites from the bottom, with capitals for the anions and a space between layers. Two layers are parallel if the sites run the same way from the first plane of each to its second. The binding energy is against the layers alone on the same lattice, per area of one interface, and a spacing is between the facing planes of atoms. The potential's step is the electrostatic potential in the vacuum above less that below, and so is positive where the dipole points up. An electron's vacuum level is that much higher below than above. The polarisation is the dipole per area, which is ε₀ times the step. The moved electrons are those that cross the middle of a gap as the layers are put together.", "known_errors": ["Against measurements, r²SCAN+rVV10's mean absolute error, as a share of their mean, is 16% for the steps of BN's and four dichalcogenides' parallel stacks of 2 to 6 layers (chiefly Wang et al., arXiv:2108.07659, and Cao et al., arXiv:2407.20303; 14 values, mostly too low; 18% in changes between like cases, with 13 of 16 the right way; mark met); 2.8% for a BN bilayer's steps up to 1.7 GPa (arXiv:2609.30491; 5 values, mostly too high; 13% in changes between like cases, with 10 of 10 the right way; mark met); 6% for the splittings at K between the layers of WSe₂ (2 values; 36% in changes between like cases, with 1 of 1 the right way; mark met); 7% for bilayers' shear modes (10 values, mostly too low; 29% in changes between like cases, with 4 of 4 the right way; mark met); 6% for their breathing modes (7 values, mostly too low; 48% in changes between like cases, with 5 of 5 the right way; mark met); 51% for a shear wall's width in WS₂ (Weston et al., arXiv:1911.12664, who don't define it; 1 value, too high; mark missed); 0.3% for hexagonal layers' lattice constants, against their bulk crystals' (11 values, mostly too high; 2.2% in changes between like cases, with 53 of 53 the right way; mark met); 1.6% for the distances between layers' middles, against their bulk crystals' (13 values, mostly too high; 3.4% in changes between like cases, with 67 of 67 the right way; mark met). The marks are our own, and were set beforehand.", "Barriers and binding energies weren't checked against measurements. In an early sample of these bilayers, the bridge's energy differs from the RPA's by 6% (40 cases, and 30% at worst) in r²SCAN+rVV10, and by 77% (40 cases, mostly above, and 124% at worst) in HSE06-D3(BJ). Neither the RPA nor HSE06-D3(BJ) has its own spacings, on which that energy depends steeply.", "The LDA has no long-range dispersion. Its binding energies in an early sample of bilayers differ from r²SCAN+rVV10's by 34% (144 cases, mostly below, and 50% at worst).", "In an early sample, Quantum ESPRESSO differs from VASP by 7% (47 cases, mostly below, and at worst −9.9 against +1.9 mV) in the step, and 11% (56 cases, mostly below, and 18% at worst) in the bridge's energy. Each such percentage is the sum of the differences' sizes over the sum of the values'. A later case can differ by more than the sample's worst.", "A Janus layer's own step differs between the codes through Quantum ESPRESSO's potentials, which were made for PBE. In one MoSSe layer its step is 11% under VASP's with PseudoDojo's and 5% over with SG15's, while harder potentials move VASP's by under 2%.", "Band edges and gaps weren't checked against measurements. These methods' gaps, HSE06's included, are usually under a free layer's quasiparticle gap."], "layers_from_the_bottom": [{"layer": "SnSe₂", "structure": "octahedral (T)", "r²SCAN+rVV10": {"own_lattice_constant_A": 3.816, "strain_percent": -1.48, "size_of_its_own_step_V": 0.0}}, {"layer": "GaSe-type GaInS₂ (S–Ga–In–S from the bottom)", "structure": "of GaSe's type", "r²SCAN+rVV10": {"own_lattice_constant_A": 3.709, "strain_percent": 1.34, "size_of_its_own_step_V": 0.342}}], "symmetry": "The two hollow stackings aren't related by symmetry, so they can differ in energy, and their dipoles needn't be opposite.", "lattice_constant_A": {"r²SCAN+rVV10": 3.759, "rev-vdW-DF2": 3.783, "optB86b-vdW": 3.774, "LDA": 3.712}, "binding_energy_in_the_lower_hollow_meV_per_A2": {"r²SCAN+rVV10": 15.19, "LDA": 9.77}, "stackings": {"first hollow": {"sites": "AbC AccA", "spacing_A": {"r²SCAN+rVV10": 3.189, "rev-vdW-DF2": 3.106, "optB86b-vdW": 3.111, "LDA": 2.98}, "potential's_step_mV": {"r²SCAN+rVV10": -323.6, "rev-vdW-DF2": -243.6, "optB86b-vdW": -263.7, "LDA": -284.5, "HSE06-D3(BJ)": -351.1}, "upward_force_left_on_the_upper_layer_eV_per_A_per_cell": {"HSE06-D3(BJ)": -0.081}, "electrons_moved_up_1e12_per_cm2": {"r²SCAN+rVV10": [-0.91]}, "shear_mode_of_rigid_layers_per_cm": {"r²SCAN+rVV10": 14.0, "rev-vdW-DF2": 13.8, "optB86b-vdW": 13.8, "LDA": 14.6}, "breathing_mode_of_rigid_layers_per_cm": {"r²SCAN+rVV10": 27.2, "rev-vdW-DF2": 27.5, "optB86b-vdW": 27.5, "LDA": 28.6}, "gap_eV": {"r²SCAN+rVV10": 1.041, "rev-vdW-DF2": 0.638, "rev-vdW-DF2 with spin–orbit coupling": 0.57, "optB86b-vdW": 0.649, "LDA": 0.611, "HSE06": 1.409}, "valence_and_conduction_edges_against_the_vacuum_above_eV": {"r²SCAN+rVV10": [-6.518, -5.476], "rev-vdW-DF2": [-6.27, -5.632], "rev-vdW-DF2 with spin–orbit coupling": [-6.188, -5.617], "optB86b-vdW": [-6.235, -5.586], "LDA": [-6.241, -5.63], "HSE06": [-6.746, -5.336]}, "their_places": {"r²SCAN+rVV10": ["0.24 of the way from Γ to M, with 100% and 0% on the layers from the bottom", "M, with 97% and 3% on the layers from the bottom"], "rev-vdW-DF2 with spin–orbit coupling": ["Γ, with 100% and 0% on the layers from the bottom", "M, with 96% and 4% on the layers from the bottom"], "HSE06": ["0.22 of the way from Γ to M, with 100% and 0% on the layers from the bottom", "M, with 97% and 3% on the layers from the bottom"]}}, "second hollow": {"sites": "AbC BaaB", "energy_over_the_first_hollow_meV_per_cell": {"r²SCAN+rVV10": 2.36, "rev-vdW-DF2": -0.19, "optB86b-vdW": 0.17, "LDA": 2.21, "HSE06-D3(BJ)": -0.06}, "spacing_A": {"r²SCAN+rVV10": 3.162, "rev-vdW-DF2": 3.055, "optB86b-vdW": 3.062, "LDA": 2.912}, "potential's_step_mV": {"r²SCAN+rVV10": -358.6, "rev-vdW-DF2": -302.5, "optB86b-vdW": -320.3, "LDA": -358.5, "HSE06-D3(BJ)": -375.4}, "upward_force_left_on_the_upper_layer_eV_per_A_per_cell": {"HSE06-D3(BJ)": -0.078}, "electrons_moved_up_1e12_per_cm2": {"r²SCAN+rVV10": [0.4]}, "shear_mode_of_rigid_layers_per_cm": {"r²SCAN+rVV10": 14.3, "rev-vdW-DF2": 15.0, "optB86b-vdW": 14.9, "LDA": 16.2}, "breathing_mode_of_rigid_layers_per_cm": {"r²SCAN+rVV10": 25.9, "rev-vdW-DF2": 26.1, "optB86b-vdW": 26.2, "LDA": 26.6}, "gap_eV": {"r²SCAN+rVV10": 1.009, "rev-vdW-DF2": 0.604, "rev-vdW-DF2 with spin–orbit coupling": 0.537, "optB86b-vdW": 0.617, "LDA": 0.571, "HSE06": 1.381}, "valence_and_conduction_edges_against_the_vacuum_above_eV": {"r²SCAN+rVV10": [-6.553, -5.544], "rev-vdW-DF2": [-6.33, -5.726], "rev-vdW-DF2 with spin–orbit coupling": [-6.247, -5.71], "optB86b-vdW": [-6.292, -5.675], "LDA": [-6.316, -5.745], "HSE06": [-6.771, -5.39]}, "their_places": {"r²SCAN+rVV10": ["0.24 of the way from Γ to M, with 100% and 0% on the layers from the bottom", "M, with 99% and 1% on the layers from the bottom"], "rev-vdW-DF2 with spin–orbit coupling": ["Γ, with 100% and 0% on the layers from the bottom", "M, with 98% and 2% on the layers from the bottom"], "HSE06": ["0.22 of the way from Γ to M, with 100% and 0% on the layers from the bottom", "M, with 99% and 1% on the layers from the bottom"]}}, "bridge": {"sites": "midway between the hollows", "energy_over_the_first_hollow_meV_per_cell": {"r²SCAN+rVV10": 15.55, "LDA": 16.14, "HSE06-D3(BJ)": 21.38}, "spacing_A": {"r²SCAN+rVV10": 3.289, "LDA": 3.081}, "potential's_step_mV": {"r²SCAN+rVV10": -327.2, "LDA": -297.8, "HSE06-D3(BJ)": -349.9}, "upward_force_left_on_the_upper_layer_eV_per_A_per_cell": {"HSE06-D3(BJ)": -0.076}}, "eclipsed": {"sites": "AbC CbbC", "energy_over_the_first_hollow_meV_per_cell": {"r²SCAN+rVV10": 71.11, "optB86b-vdW": 72.5, "LDA": 63.06, "HSE06-D3(BJ)": 105.33}, "spacing_A": {"r²SCAN+rVV10": 3.83, "rev-vdW-DF2": 3.729, "optB86b-vdW": 3.723, "LDA": 3.666}, "potential's_step_mV": {"r²SCAN+rVV10": -289.3, "rev-vdW-DF2": -194.6, "optB86b-vdW": -213.4, "LDA": -240.0, "HSE06-D3(BJ)": -313.3}, "upward_force_left_on_the_upper_layer_eV_per_A_per_cell": {"HSE06-D3(BJ)": -0.067}}}, "sliding_between_the_hollows": {"change_in_the_step_from_the_first_to_the_second_mV": {"r²SCAN+rVV10": -35.0, "rev-vdW-DF2": -58.9, "optB86b-vdW": -56.6, "LDA": -74.0, "HSE06-D3(BJ)": -24.3}, "half_the_change_in_polarisation_pC_per_m": {"r²SCAN+rVV10": 0.155, "rev-vdW-DF2": 0.261, "optB86b-vdW": 0.25, "LDA": 0.328, "HSE06-D3(BJ)": 0.108}, "methods_agree_on_that_change's_sign": "yes", "methods_agree_on_the_lower_hollow": "too small to tell in some", "barrier_from_the_lower_hollow_meV_per_cell": {"r²SCAN+rVV10": 15.62, "LDA": 16.39}, "barrier_from_the_lower_hollow_meV_per_A2": {"r²SCAN+rVV10": 1.277, "LDA": 1.374}, "barrier_from_the_higher_hollow_meV_per_cell": {"r²SCAN+rVV10": 13.26, "LDA": 14.18}, "largest_shear_stress_out_of_the_lower_hollow_MPa": {"r²SCAN+rVV10": 283.0, "optB86b-vdW": 263.0, "LDA": 288.0}}, "r²SCAN+rVV10_along_the_long_diagonal": {"shift_from_the_eclipsed_stacking_A": [0.0, 1.085, 2.17, 2.713, 3.255, 3.798, 4.341, 5.426], "energy_meV_per_cell": [71.11, 44.19, 0.0, 8.11, 15.55, 10.55, 2.36, 45.63], "spacing_A": [3.83, 3.543, 3.189, 3.245, 3.289, 3.236, 3.162, 3.549], "potential's_step_mV": [-289.3, -302.7, -323.6, -322.0, -327.2, -344.7, -358.6, -309.1]}, "r²SCAN+rVV10_structure_in_the_first_hollow": {"cell_A": [[3.2554, -1.8795, 0.0], [3.2554, 1.8795, 0.0], [0.0, 0.0, 26.0]], "fractional_positions": {"Se": "0.0000 0.0000 0.2831; 0.6667 0.6667 0.4060", "Sn": "0.3333 0.3333 0.3446", "S": "0.0000 0.0000 0.5287; 0.0000 0.0000 0.7155", "Ga": "0.6667 0.6667 0.5672", "In": "0.6667 0.6667 0.6680"}}, "run_times": ["r²SCAN+rVV10 relaxation in VASP, 10 runs (3 to 4 atoms): 83 to 598 s each on 8 vCPUs (AMD EPYC, Intel Xeon).", "r²SCAN+rVV10 relaxation in VASP, 10 runs (4 to 7 atoms): 334 to 1,440 s each on 16 vCPUs (AMD EPYC, Intel Xeon).", "r²SCAN+rVV10 single point and bands in VASP, 2 runs (7 atoms): 247 to 257 s each on 32 vCPUs (AMD EPYC).", "r²SCAN+rVV10 single points in VASP, 2 runs (7 atoms): 880 to 990 s each on 16 vCPUs (AMD EPYC, Intel Xeon).", "rev-vdW-DF2 relaxation in VASP, 13 runs (3 to 7 atoms): 40 to 353 s each on 8 vCPUs (AMD EPYC, Intel Xeon).", "rev-vdW-DF2 relaxation in VASP, 5 runs (7 atoms): 330 to 712 s each on 16 vCPUs (AMD EPYC).", "rev-vdW-DF2 single point and bands in VASP, 2 runs (7 atoms): 197 to 206 s each on 16 vCPUs (AMD EPYC, Intel Xeon).", "rev-vdW-DF2 single point and bands with spin–orbit coupling in VASP, 2 runs (7 atoms): 490 to 1,125 s each on 32 vCPUs (AMD EPYC).", "rev-vdW-DF2 single points in VASP, 2 runs (7 atoms): 536 to 620 s each on 8 vCPUs (AMD EPYC).", "optB86b-vdW relaxation in VASP, 13 runs (3 to 7 atoms): 55 to 411 s each on 8 vCPUs (AMD EPYC, Intel Xeon).", "optB86b-vdW relaxation in VASP, 5 runs (7 atoms): 297 to 464 s each on 16 vCPUs (AMD EPYC, Intel Xeon).", "optB86b-vdW single point and bands in VASP, 2 runs (7 atoms): 127 to 134 s each on 16 vCPUs (AMD EPYC, Intel Xeon).", "optB86b-vdW single points in VASP, 2 runs (7 atoms): 662 to 900 s each on 8 vCPUs (AMD EPYC, Intel Xeon).", "LDA relaxation in VASP, 13 runs (3 to 7 atoms): 21 to 232 s each on 8 vCPUs (AMD EPYC, Intel Xeon).", "LDA relaxation in VASP, 5 runs (7 atoms): 236 to 564 s each on 16 vCPUs (AMD EPYC, Intel Xeon).", "LDA single point and bands in VASP, 2 runs (7 atoms): 142 to 176 s each on 16 vCPUs (AMD EPYC).", "LDA single points in VASP, 2 runs (7 atoms): 278 to 410 s each on 8 vCPUs (AMD EPYC).", "HSE06-D3(BJ) single point in VASP, 4 runs (7 atoms): 1,062 to 3,628 s each on 32 vCPUs (AMD EPYC, Intel Xeon).", "r²SCAN+rVV10 single points with spin in VASP, 2 runs (7 atoms): 675 to 870 s each on 16 vCPUs (AMD EPYC).", "r²SCAN+rVV10 single points of the layers, together and alone, in VASP, 2 runs (7 atoms): 377 to 398 s each on 16 vCPUs (AMD EPYC, Intel Xeon).", "r²SCAN+rVV10 relaxation in VASP (7 atoms): 755 s on 32 vCPUs (AMD EPYC)."]}